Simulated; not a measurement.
{"formula": "Sr3IrZn", "space_group": "Pmmn", "property": "Mössbauer parameters", "of": {"nucleus": "193Ir"}, "method": {"name": "r²SCAN", "program": "dft", "known_error": "These runs use's own PAW data, which differ from the ground state's."}, "notes": ["Spin–orbit coupling is left out, which can move the gradients at and beside Ir. In our tests it moved some heavy elements' by next to nothing, and Bi's in Bi₂Se₃ by over half."], "structure": {"origin_choice": 2, "cell": {"a": 4.51, "b": 9.996, "c": 7.091}, "sites": [["Sr", "2a", 0.25, 0.25, 0.255], ["Sr", "4e", 0.25, 0.0588, 0.7117], ["Ir", "2b", 0.25, 0.75, 0.443], ["Zn", "2b", 0.25, 0.75, 0.0961]], "relaxed_in": "r²SCAN", "starting_structure": "a calculated one from the Alexandria database"}, "values": {"sites": {"Ir": {"isomer_shift_mm_per_s": 1.77, "quadrupole_splitting_mm_per_s": 1.72, "Vzz_1e21_V_per_m2": 11.1, "asymmetry": 0.07, "Vzz_axis": "along a"}}}, "ground_state": {"method": "r²SCAN", "program": "dft", "energy_above_hull_meV_per_atom": 74, "magnetic_order": "none"}, "notes_on_the_results": {"notes": ["The parameters are for atoms at rest. Velocities are for the γ ray of 73 keV. The splitting has the sign of eQVzz, for the ground level's tabulated quadrupole moment Q of +751 mb (Stone, IAEA, INDC(NDS)-0833, 2021).", "By Löwdin's projections in the DFT code, Ir's d orbitals hold 8.40 electrons, and dxy + dx²−y² − (dxz + dyz)/2 − dz² is −0.04, with z along the axis of Vzz. These counts move charge from anions to cations, so they compare only between sites with like neighbours, and to about 0.03 electron. A positive imbalance makes Vzz more positive, but uneven p orbitals, which aren't counted, often outweigh it.", "The isomer shift is against Ir metal, from the density at the nucleus by a straight line that is fitted to the measured shifts of 7 sites. So few sites make the known error itself unsure, and five of them are complex ions, which we calculated in salts of our own choice."]}, "run_times": {"this_property": ["r²SCAN single point with electric field gradients (10 atoms, 1,260 k-points): 2.5 min on 4 vCPUs (Intel Xeon).", "r²SCAN single point with electric field gradients on a coarser k-mesh as a check (10 atoms, 600 k-points): 2.1 min on 4 vCPUs (Intel Xeon).", "r²SCAN single point (10 atoms, 288 k-points): 49 s on 4 vCPUs (AMD EPYC).", "Together these used 22 vCPU-minutes."]}}